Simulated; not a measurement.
{"formula": "VMnAs2", "space_group": "P-3m1", "property": "orbital make-up of the electronic states", "method": {"name": "r²SCAN, with Löwdin's projections of the states", "program": "our DFT code", "known_error": "In our tests on 61 crystals, our DFT code and VASP agreed within 0.05 eV on a centre and 1 point on a share nine times in ten, but another choice of orbitals often changes a share by 10 to 60% of itself, and typically moves a centre by 0.1 eV, or by 0.3 for an early metal's d and 0.7 for a metal's p."}, "notes": ["Our DFT code projects the states on free atoms' orbitals, made orthogonal by Löwdin's method, and our own script averages over energy, so counts and shares are approximate.", "A shell's centre is the mean energy of the middle 80% of its filled states, over all its element's atoms, and its marks are the means around their 10% and 90% points. Its count includes its share of the bonds, so a formally empty shell has one too.", "Energies are from the Fermi level, and states are counted down to −12 eV, or −17 for V 3d, As 4s and As 4p. A shell may have gaps between its marks, so its centre is a mean and needn't be a level. Weight in a distant band can pull a mark far out, and the centre too.", "Densities of states are of both spins, and are converged to about 5%, except beside narrow peaks and in dips. Those at the Fermi level are averaged over about 0.1 eV, so beside a steep edge they take in its tail.", "The rest of the states lies in shells that aren't named, such as most elements' outer s, or in no orbital, as between the atoms. Most metals' empty p shells aren't projected on, so their neighbours' counts and shares take in part of that weight.", "The remaining notes are on the crystal's structure and ground state.", "r²SCAN can give a metal moments that are too large, or that the real one lacks, and can choose the wrong order."], "caution": "The crystal's structure or ground state is in some doubt; see the notes after the results.", "structure": {"cell": {"a": 3.627, "c": 5.856}, "sites": [["V", "1a", 0, 0, 0], ["Mn", "1b", 0, 0, 0.5], ["As", "2d", "1/3", "2/3", 0.2517]], "relaxed_in": "r²SCAN", "starting_structure": "a calculated one from the Alexandria database"}, "values": {"filled_shells": {"V 3d": {"electrons_per_atom": 3.9, "centre_eV": -2.01, "lower_mark_eV": -5.1, "upper_mark_eV": -0.4}, "Mn 3d": {"electrons_per_atom": 5.6, "centre_eV": -3.44, "lower_mark_eV": -5.0, "upper_mark_eV": -1.5}, "As 4s": {"electrons_per_atom": 1.7, "centre_eV": -11.62, "lower_mark_eV": -12.7, "upper_mark_eV": -8.8}, "As 4p": {"electrons_per_atom": 3.9, "centre_eV": -3.74, "lower_mark_eV": -5.8, "upper_mark_eV": -1.6}}, "states_at_the_fermi_level_per_eV_per_atom": 0.36, "mean_states_per_eV_per_atom_in_ranges_from_the_fermi_level": {"−1.5 to 0 eV": 0.5, "−0.3 to 0 eV": 0.4, "0 to 0.3 eV": 0.41, "0 to 1.5 eV": 0.74}, "shares_at_the_fermi_level_percent": {"V 3d": 50, "As 4p": 22, "Mn 3d": 21, "As 4s": 3, "the rest": 4}, "states_at_the_fermi_level_per_eV_per_atom_of_its_element": {"V 3d": 0.71, "Mn 3d": 0.3, "As 4s": 0.02, "As 4p": 0.16}}, "ground_state": {"method": "r²SCAN", "program": "our DFT code", "energy_above_hull_meV_per_atom": 22, "magnetic_order": "ferrimagnetic"}, "notes_on_the_results": {"notes": ["Within 1.5 eV of the Fermi level the density of states, per eV and atom and averaged over about 0.1 eV, is highest (0.97) at the upper end of that range. Within 1.5 eV of the Fermi level it is lowest (0.35) at +0.05 eV.", "The remaining notes are on the crystal's structure and ground state.", "Another structure of this formula, one built by analogy with a form of TcMnAs₂, in space group Pnnm, lies 13 meV per atom below the crystal.", "In its magnetic order, a distortion shifts atoms by up to 0.01 Å, which is averaged out in the structure that is given."]}, "run_times": {"this_property": ["Our DFT code, r²SCAN single point with density of states (16 atoms, 6×6×6 k-mesh, 11×11×11 k-mesh for the density of states, spin-polarised): 81 s on 16 vCPUs (AMD EPYC)."]}}